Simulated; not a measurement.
{"formula": "SrAu2GeSe4", "space_group": "I222", "property": "band gap under pressure", "method": {"name": "r²SCAN+rVV10, from cells of slightly less and more volume with the shape and atoms relaxed, at 0 K", "program": "dft", "known_error": "In our tests of r²SCAN on nine mostly stiff crystals without moments, the gap's dE/d ln V was on average 1.0 eV from the measured one and its dE/dP 7 meV per GPa, though a soft crystal's error per GPa can be many times that."}, "notes": ["The slopes leave out spin–orbit coupling, which can change them."], "caution": "The crystal's structure or ground state is in some doubt; see the notes after the results.", "values": {"gap_slope_with_pressure_meV_per_GPa": -208, "gap_slope_with_log_volume_eV": 6.46, "least_direct_gap_slope_with_log_volume_eV": 6.46, "hydrostatic_bulk_modulus_GPa": 31.0}, "structure": {"cell": {"a": 6.666, "b": 7.751, "c": 8.175}, "sites": [["Sr", "2a", 0, 0, 0], ["Au", "4h", 0.5, 0.3103, 0], ["Ge", "2d", 0, 0.5, 0], ["Se", "8k", 0.2009, 0.3219, 0.1726]], "relaxed_in": "r²SCAN+rVV10", "starting_structure": "a calculated one, made by putting other elements into a structure from the Materials Project or the Crystallography Open Database and relaxing it with the learned potential PET-OMat"}, "ground_state": {"method": "r²SCAN+rVV10", "program": "dft", "energy_above_hull_meV_per_atom": 33, "band_gap_eV": 0.71, "band_gap_with_spin_orbit_eV": 0.69, "magnetic_order": "none"}, "notes_on_the_results": {"notes": ["With 2% less and more volume (steps of 0.02 in ln V), and the shape and atoms relaxed, the pressure changes by +0.66 and −0.58 GPa, which is a bulk modulus of 31.0 GPa. Each 1% of volume changes a by 0.05%, b by 0.29% and c by 0.66%.", "The r²SCAN+rVV10 gap changes by −132 meV when squeezed and by +126 meV when stretched, so dE/d ln V is 6.46 eV and dE/dP is −208.4 meV per GPa.", "The gap stays direct, so the least direct gap has nearly the same slope.", "The remaining notes are on the crystal's structure and ground state.", "At its size, the gap in r²SCAN+rVV10 is typically 20 to 40% too narrow, by our tests, and can be under half the real one."]}, "run_times": {"this_property": ["r²SCAN+rVV10 relaxation in a fixed cell, 6 runs (8 atoms, 192 k-points): from 9 s (1 step) to 18 s (4 steps) on 16 vCPUs (AMD EPYC), summing to 82 s.", "r²SCAN+rVV10 single point with band energies, 3 runs (8 atoms, 108 k-points, bands at 37 k-points): 19 to 23 s each on 4 vCPUs (AMD EPYC), summing to 64 s.", "Together these used 26 vCPU-minutes."]}}